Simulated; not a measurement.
{"formula": "ZnSO4·H2O", "space_group": "C2/c", "property": "surface energy and band edges", "of": {"face": "(0 1 0)", "termination": "half a plane of Zn, with 2 O at 0.40 Å beneath it as cut"}, "method": {"name": "r²SCAN on a slab, with HSE06 for the band edges that are marked so", "program": "dft", "known_error": "In our tests on ten faces, ionisation energies were on average 0.4 eV off in HSE06 and 0.8 in r²SCAN, and up to 1.1 and 1.7 too low (MgO), and seven faces' affinities 0.3 and 0.4 eV off on average, and up to 0.9 and 1.2; the surface energy is untested."}, "notes": ["The cut leaves half of one plane on each side, and a face that ends in a whole plane can have very different values.", "The cut breaks 13.1 Zn–O (2.05 to 2.16 Å) bonds per nm², for the two new faces together.", "The slab is bare and stoichiometric. A learned potential (PET-OMat) chose its cut and starting positions, from which r²SCAN relaxed it, with its middle held. A reconstruction may have been missed.", "The remaining notes are on the crystal's structure and ground state.", "The gap in r²SCAN is typically 20 to 30% too narrow, by our tests."], "caution": "Some of these results are doubtful; see the notes after them.", "values": {"surface_energy_J_per_m2": 0.56, "ionisation_energy_eV": 8.27, "electron_affinity_eV": 3.02, "ionisation_energy_hse06_eV": 9.24, "electron_affinity_hse06_eV": 2.61, "gap_at_face_eV": 5.25, "tensile_surface_stress_averaged_over_directions_N_per_m": -0.9, "outer_atoms_move_out_from_slab_middle_A": {"Zn": -1.36}}, "structure": {"cell": {"a": 6.822, "b": 7.713, "c": 7.497, "beta": 116.1}, "sites": [["Zn", "4c", 0.25, 0.25, 0], ["H", "8f", 0.0878, 0.0415, 0.7056], ["S", "4e", 0, 0.4103, 0.25], ["O", "4e", 0, 0.8837, 0.25], ["O", "8f", 0.0179, 0.3016, 0.0968], ["O", "8f", 0.1975, 0.4771, 0.8408]], "relaxed_in": "r²SCAN", "starting_structure": "a measured one from the Crystallography Open Database", "slab": {"atoms": 90, "thickness_A": 19.3, "surface_cell": {"a": 6.82, "b": 7.5, "gamma": 116.1}}}, "ground_state": {"method": "r²SCAN", "program": "dft", "energy_above_hull_meV_per_atom": 0, "magnetic_order": "none"}, "notes_on_the_results": {"notes": ["Relaxing moves Zn atoms by up to 1.6 Å, so the values are of a face that has rearranged, and may no longer end as it was cut.", "Another cut of this face gives 0.56 J/m²."]}, "run_times": {"this_property": ["The learned potential PET-OMat, first guess at the structure, which DFT may not use (18 atoms): 9 s on 4 vCPUs (Intel Xeon).", "The learned potential PET-OMat, screening and relaxations of candidate slabs, 3 runs (at most 128 atoms): from 2.7 min (1 face) to 13 min (12 faces) on 16 vCPUs (AMD EPYC), summing to 19 min.", "r²SCAN relaxation in a fixed cell, 8 runs (cell with vacuum): from 16 s (54 atoms, 9 k-points, 5 steps) to 72 s (90 atoms, 6 k-points, 12 steps) on 16 vCPUs (AMD EPYC), summing to 5.7 min.", "r²SCAN single point, 10 runs (cell with vacuum): from 13 s (54 atoms, 6 k-points) to 33 s (126 atoms, 6 k-points) on 16 vCPUs (AMD EPYC), summing to 3.3 min.", "r²SCAN single point, 5 runs: from 11 s (18 atoms, 63 k-points) to 37 s (54 atoms, 4 k-points, cell with vacuum) on 4 vCPUs (AMD EPYC), summing to 99 s.", "r²SCAN single point with band energies, 4 runs (cell with vacuum): from 44 s (90 atoms, 9 k-points, bands at 20 k-points) to 71 s (126 atoms, 6 k-points, bands at 17 k-points) on 16 vCPUs (AMD EPYC), summing to 4.0 min.", "r²SCAN single point with band energies, 2 runs (18 atoms, bands at 1 k-point): 7 s (30 k-points) and 7 s (45 k-points) on 4 vCPUs (AMD EPYC).", "HSE06 single point with band energies (18 atoms, 30 k-points, bands at 1 k-point): 8 s on 16 vCPUs (AMD EPYC).", "HSE06 single point, 4 runs (cell with vacuum): from 32 s (54 atoms, 4 k-points) to 80 s (90 atoms, 4 k-points) on 16 vCPUs (AMD EPYC), summing to 3.4 min.", "Together these used 9.7 vCPU-hours.", "These runs were for 4 cuts of its faces together."]}}